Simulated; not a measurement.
{"formula": "GaSb", "space_group": "F-43m", "property": "a dopant's or impurity's charge states, levels and formation energy", "of": {"defect": "V on Ga's site"}, "series": ["Guests on Ga's site in GaSb (F-43m)", "V on Ga's site in different crystals"], "results": {"r²SCAN+rVV10": {"method": {"name": "r²SCAN+rVV10 supercell at one k-point, searched from several starting structures in PBEsol, corrected for its size, and set against HSE06's band edges, with the energies of the states that are stable or nearly so from a larger supercell of 128 atoms at four k-points", "program": "VASP 6.6.1 for the supercells and the alignment of the band edges, and our DFT code for the host's permittivities, gap in HSE06 and competing phases, with our own scripts for the search, the relaxations and the size correction", "known_error": "As it's run here, against 45 measured levels of 3d metals on a site (19 in Si or Ge), this method was 0.21 eV off on average, or 17% of the gap (101% at worst), and mostly too high, where guessing mid-gap is 24% off. Any that it didn't find in the gap (8) count as at its edge. That missed our pass mark, since it often mistook the change from one guest to another. As it's run here, 30 levels of 3d metals were 0.19 eV from measured ones on average, or 22% of their mean depth, and mostly too high. Any that it didn't find in the gap (1) count as at its edge. The tests of the method as it's run here weren't blind: the calculation, and our rules for which values count, were refined after results on those cases had been seen, though nothing was fitted to them. With earlier builds and no larger supercell, a blind test passed our mark on 28 levels of Ti to Cu, nearly all in tetrahedral semiconductors, whose depths were 0.18 eV from measured ones on average (21% of the mean depth), though both in gaps of over 3.5 eV were 0.8 eV too high. Formation energies were checked only for 8 interstitial 3d metals in Si, and were 0.43 eV (16%) from measured ones on average, and mostly too low.", "formation_energies": "They are VASP's, all lowered by 0.03 eV, which is our DFT code's difference from it on single points at a charge of 0, each with its own elements. That is because VASP's PAW files here are lighter."}, "values": {"host_band_gap_in_HSE06_eV": 0.88, "stable_charges": [0, -1], "further_charges_may_be_stable": true, "transition_levels": [{"charges": "0/-1", "above_valence_band_eV": 0.78, "below_conduction_band_eV": 0.1}], "formation_energy_with_fermi_level_at_valence_band_top_eV": {"0": 1.35, "-1": 2.12, "-2": 3.57}, "formation_energy_with_fermi_level_in_mid_gap_eV": 1.35, "growth_for_these_energies": {"favours_the_defect": "most", "chemical_potentials_from_elements_at_0_K_eV": {"V": -0.42, "Ga": -0.28}, "in_equilibrium_with": ["solid VSb from the Materials Project"]}, "unpaired_electrons": {"0": 2, "-1": 3}}, "bader_charges": {"method": "Bader's partition of r²SCAN+rVV10's density in our DFT code, on VASP's structures and spins, in units of e. They are usually much smaller than formal charges.", "by_the_cell's_charge": {"0": {"guest": 1.02, "atom_that_it_replaces": 0.37, "nearest_neighbours": [{"element": "Sb", "count": 4, "mean_charge": -0.55, "in_the_perfect_crystal": -0.37}]}, "−1": {"guest": 0.93, "atom_that_it_replaces": 0.37, "nearest_neighbours": [{"element": "Sb", "count": 4, "mean_charge": -0.56, "in_the_perfect_crystal": -0.37}]}}}, "second_code": {"method": "Our DFT code repeated the stable states in r²SCAN+rVV10 as single points on VASP's structures and spins, with its own PAW files and its own energies of the elements. It then searched each for a lower electronic state, with the spin free and the atoms held. The structures, the band edges, any change in a larger supercell and any hydrogen-like estimate are taken from the first calculation, so those aren't checked.", "levels_above_valence_band": {"(0/−1)": {"VASP_eV": 0.78, "dft_eV": 0.78, "difference_as_percent_of_the_gap": 0.8}}, "formation_energy_from_the_elements_in_mid_gap": {"VASP_eV": 1.23, "dft_eV": 1.21, "difference_as_percent": -2.1}, "search_by_charge": {"0": "It found no state more than 0.05 eV lower.", "−1": "It found no state more than 0.05 eV lower."}}}, "HSE06": {"method": {"name": "HSE06 supercell at one k-point, with the atoms relaxed from where r²SCAN+rVV10 left them after a search in PBEsol, and corrected for its size, with r²SCAN+rVV10's changes of energy in a larger supercell of 128 atoms at four k-points", "program": "Our DFT code, after the semilocal runs in VASP 6.6.1, with our own scripts for the search, the relaxations and the size correction", "known_error": "As it's run here, against 45 measured levels of 3d metals on a site (19 in Si or Ge), this method was 0.18 eV off on average, or 16% of the gap (101% at worst), where guessing mid-gap is 24% off. Any that it didn't find in the gap (7) count as at its edge. That missed our pass mark, since it often mistook the change from one guest to another. As it's run here, 30 levels of 3d metals were 0.18 eV from measured ones on average, or 21% of their mean depth. Any that it didn't find in the gap (5) count as at its edge. The tests of the method as it's run here weren't blind: the calculation, and our rules for which values count, were refined after results on those cases had been seen, though nothing was fitted to them."}, "values": {"host_band_gap_eV": 0.88, "stable_charges": [0, -1], "transition_levels": [{"charges": "0/-1", "above_valence_band_eV": 0.61, "below_conduction_band_eV": 0.27}], "capture_of_a_carrier": {"check_of_the_relaxation_energy": {"method": "r²SCAN+rVV10 in VASP, on its own structures, corrected for each cell's size", "in_the_first_supercell_at_one_k_point_eV": 0.13, "in_128_atoms_with_four_k_points_eV": 0.12}, "charge_before": -1, "captures": "hole", "zero_phonon_line_eV": 0.61, "relaxation_energy_eV": 0.16, "mean_phonon_energy_meV": 16, "huang_rhys_factor": 10.1, "classical_barrier_to_nonradiative_capture_eV": 0.31, "emission_peak_if_radiative_eV": 0.45, "emission_width_at_300_K_eV": 0.22}}}, "DD-RSH-CAM": {"method": {"name": "DD-RSH-CAM supercell at one k-point, with the atoms relaxed from where r²SCAN+rVV10 left them after a search in PBEsol, and corrected for its size, with r²SCAN+rVV10's changes of energy in a larger supercell of 128 atoms at four k-points", "program": "Our DFT code, after the semilocal runs in VASP 6.6.1, with our own scripts for the search, the relaxations and the size correction", "known_error": "As it's run here, against 42 measured levels of 3d metals on a site (19 in Si or Ge), this method was 0.23 eV off on average, or 19% of the gap (89% at worst), where guessing mid-gap is 24% off. Any that it didn't find in the gap (7) count as at its edge. That missed our pass mark, since it often mistook the change from one guest to another. It gave no value for 3 more. As it's run here, 27 levels of 3d metals were 0.44 eV from measured ones on average, or 51% of their mean depth. We count that as a miss. Any that it didn't find in the gap (7) count as at its edge. It gave no value for 3 more, which may be the harder ones. The tests of the method as it's run here weren't blind: the calculation, and our rules for which values count, were refined after results on those cases had been seen, though nothing was fitted to them."}, "values": {"host_band_gap_eV": 1.01, "stable_charges": [0, -1], "transition_levels": [{"charges": "0/-1", "above_valence_band_eV": 0.47, "below_conduction_band_eV": 0.55}], "capture_of_a_carrier": {"check_of_the_relaxation_energy": {"method": "r²SCAN+rVV10 in VASP, on its own structures, corrected for each cell's size", "in_the_first_supercell_at_one_k_point_eV": 0.17, "in_128_atoms_with_four_k_points_eV": 0.09, "note": "If the defect's level is nearly degenerate, those four can hide a real Jahn–Teller distortion, and that cell's value may itself be too low."}, "doubt": "In r²SCAN+rVV10 a larger supercell with four k-points makes the relaxation energy 47% lower. If the defect's level is nearly degenerate, those four can hide a real Jahn–Teller distortion, and that cell's value may itself be too low. Neither cell's value is known to be right. This capture's own is the first cell's, so it and the distance, Huang–Rhys factor, barrier and emission that go with it can't be trusted. The zero-phonon line doesn't depend on it.", "charge_before": 0, "captures": "electron", "zero_phonon_line_eV": 0.55, "relaxation_energy_eV": 0.17, "mean_phonon_energy_meV": 14, "huang_rhys_factor": null, "classical_barrier_to_nonradiative_capture_eV": null, "emission_peak_if_radiative_eV": null, "emission_width_at_300_K_eV": null}}}}, "agreement": "The functionals r²SCAN+rVV10, HSE06 and DD-RSH-CAM agree that this defect can turn negative (an acceptor level), and that it is stable at a charge of 0 and −1. A level counts here however deep it is, and needn't dope the crystal. Further charges may be stable in r²SCAN+rVV10. The one level that can be compared is (0/−1): r²SCAN+rVV10, HSE06 and DD-RSH-CAM put it 89%, 69% and 47% of the way up their gaps, and differ by 42% of the gap. These results aren't independent: the hybrids start from r²SCAN+rVV10's structures and spins, or from each other's, and try no other charge, and r²SCAN+rVV10 takes HSE06's band edges.", "formation_energy_from_the_elements_in_mid_gap": {"about": "The guest comes from its element at 0 K, and any atom that it replaces returns to its own, so no compound limits their chemical potentials. The Fermi level is in the middle of HSE06's gap, and each method has its own lowest charge there. The elements have r²SCAN's structures and magnetic orders in each method, but for weak moments and moves worth under 0.05 eV, and any change that r²SCAN found in a larger supercell is added in each. Unless it's noted otherwise, the r²SCAN and rev-vdW-DF2 values are VASP's, shifted by our DFT code's difference from it on single points in r²SCAN. The HSE06 value comes from the same code and supercells as its levels, with no dispersion forces. The rev-vdW-DF2 value comes from single points in VASP on r²SCAN's structures and spins, at each charge within 0.5 eV of the lowest in r²SCAN. HSE06's and rev-vdW-DF2's formation energies haven't been checked against measurements. HSE06's value rests on elemental V, and a hybrid is poorly suited to a metal with partly filled d bands.", "r²SCAN+rVV10": {"program": "VASP, shifted towards our DFT code", "charge": 0, "energy_eV": 1.2}, "HSE06": {"program": "our DFT code", "charge": 0, "energy_eV": 0.72, "by_charge_with_fermi_level_at_valence_band_top_eV": {"0": 0.72, "−1": 1.33}}, "rev-vdW-DF2": {"program": "VASP, shifted towards our DFT code", "charge": 0, "energy_eV": 1.65}, "agreement": {"on_the_sign": "they agree", "spread_eV": 0.93, "spread_as_percent_of_the_mean_size": 78}}, "explaining_quantities": {"about": "These are for the first supercell, and the charges that came out stable, except those whose energy is only an estimate. Each functional relaxes from the last one's structure, and stops once it's predicted to gain under 8 meV more (16 in r²SCAN, after its first step), so distances may be a few hundredths of an Å off its own minimum, or still the last one's. One k-point can split bonds that should be equal, by as much as 6% for a soft centre in a narrow gap, and so a splitting of that size doesn't show a real distortion. A guest's move off its site may be false too. Orbitals are Kohn–Sham ones at the supercell's one k-point, which misses the band edges, and count from that functional's own valence-band top with no correction for the cell's charge, so they aren't transition levels. The nearest atoms needn't all be bonded.", "host_band_edges_on_r²SCAN+rVV10's_structure_with_the_mean_potentials_aligned": {"r²SCAN+rVV10": {"valence_band_top_eV": 0.0, "conduction_band_bottom_eV": 0.5}, "HSE06": {"valence_band_top_eV": -0.2, "conduction_band_bottom_eV": 0.67}}, "host_static_permittivity_in_r²SCAN_principal_values": [16.3, 16.3, 16.3], "r²SCAN+rVV10": {"moments_and_shares": "within VASP's atomic spheres", "nearest_atoms_of_the_replaced_atom_Å": {"Sb": [2.64, 2.64, 2.64, 2.64]}, "by_charge": {"0": {"nearest_atoms_Å": {"Sb": [2.66, 2.66, 2.67, 2.68]}, "guest_off_its_site_Å": 0.14, "largest_move_of_a_host_atom_Å": 0.09, "the_cell's_moment_μB": 2, "moment_on_the_guest_μB": 2.14, "highest_filled_orbital": {"eV": -0.2, "percent_on_the_guest": 6}, "lowest_empty_orbital": {"eV": 0.57, "percent_on_the_guest": 64}}, "-1": {"nearest_atoms_Å": {"Sb": [2.65, 2.65, 2.65, 2.66]}, "guest_off_its_site_Å": 0.09, "largest_move_of_a_host_atom_Å": 0.09, "the_cell's_moment_μB": 3, "moment_on_the_guest_μB": 2.42, "highest_filled_orbital": {"eV": 0.25, "percent_on_the_guest": 67}, "lowest_empty_orbital": {"eV": 1.05, "percent_on_the_guest": 59}}}}, "HSE06": {"moments_and_shares": "Hirshfeld's and Voronoi's, in our DFT code", "nearest_atoms_of_the_replaced_atom_Å": {"Sb": [2.64, 2.64, 2.64, 2.64]}, "by_charge": {"0": {"no_atom_moved_in_this_functional": true, "nearest_atoms_Å": {"Sb": [2.66, 2.66, 2.67, 2.68]}, "guest_off_its_site_Å": 0.14, "largest_move_of_a_host_atom_Å": 0.09, "the_cell's_moment_μB": 2, "moment_on_the_guest_μB": 2.28, "highest_filled_orbital": {"eV": -0.25, "percent_on_the_guest": 3}, "lowest_empty_orbital": {"eV": 1.04, "percent_on_the_guest": 48}}, "-1": {"nearest_atoms_Å": {"Sb": [2.66, 2.67, 2.67, 2.67]}, "guest_off_its_site_Å": 0.11, "largest_move_of_a_host_atom_Å": 0.12, "the_cell's_moment_μB": 3, "moment_on_the_guest_μB": 2.69, "highest_filled_orbital": {"eV": -0.13, "percent_on_the_guest": 42}, "lowest_empty_orbital": {"eV": 1.61, "percent_on_the_guest": 18}}}}, "DD-RSH-CAM": {"moments_and_shares": "Hirshfeld's and Voronoi's, in our DFT code", "nearest_atoms_of_the_replaced_atom_Å": {"Sb": [2.64, 2.64, 2.64, 2.64]}, "by_charge": {"0": {"nearest_atoms_Å": {"Sb": [2.67, 2.67, 2.68, 2.69]}, "guest_off_its_site_Å": 0.16, "largest_move_of_a_host_atom_Å": 0.12, "the_cell's_moment_μB": 2, "moment_on_the_guest_μB": 2.42, "highest_filled_orbital": {"eV": -0.21, "percent_on_the_guest": 3}, "lowest_empty_orbital": {"eV": 0.88, "percent_on_the_guest": 36}}, "-1": {"nearest_atoms_Å": {"Sb": [2.69, 2.69, 2.7, 2.7]}, "guest_off_its_site_Å": 0.12, "largest_move_of_a_host_atom_Å": 0.15, "the_cell's_moment_μB": 3, "moment_on_the_guest_μB": 2.75, "highest_filled_orbital": {"eV": -0.16, "percent_on_the_guest": 3}, "lowest_empty_orbital": {"eV": 1.63, "percent_on_the_guest": 1}}}}}, "structure": {"host": {"relaxed_in": "r²SCAN+rVV10", "relaxed_by": "our DFT code", "cell": {"a": 6.105}, "sites": [["Ga", "4a", 0, 0, 0], ["Sb", "4c", 0.25, 0.25, 0.25]], "starting_structure": "a calculated one from the Materials Project"}, "defect_in_r²SCAN+rVV10": {"supercell_vectors_Å": [[9.157, 0.0, -9.157], [0.0, 9.157, -9.157], [9.157, 9.157, 0.0]], "the_16_nearest_atoms_from_the_guest_by_charge_Å": {"0": [["Sb", -1.57, -1.44, 1.59], ["Sb", 1.6, -1.44, -1.57], ["Sb", -1.48, 1.66, -1.48], ["Sb", 1.5, 1.64, 1.49], ["Ga", -3.07, -2.94, 0.01], ["Ga", 0.02, -2.94, -3.07], ["Ga", 0.02, -2.93, 3.09], ["Ga", 3.09, -2.93, 0.02], ["Ga", -3.04, 0.17, -3.03], ["Ga", 3.06, 0.17, 3.06], ["Ga", 3.09, 0.16, -3.06], ["Ga", -3.06, 0.16, 3.09], ["Ga", 0.01, 3.19, -3.03], ["Ga", -3.04, 3.19, 0.02], ["Ga", 0.02, 3.18, 3.05], ["Ga", 3.05, 3.18, 0.01]], "-1": [["Sb", -1.59, 1.4, -1.59], ["Sb", 1.57, 1.44, 1.58], ["Sb", 1.47, -1.6, -1.53], ["Sb", -1.53, -1.59, 1.47], ["Ga", 3.04, 2.96, 0.01], ["Ga", 0.01, 2.96, 3.04], ["Ga", -0.05, 2.95, -3.07], ["Ga", -3.07, 2.95, -0.05], ["Ga", 3.02, -0.1, -3.06], ["Ga", -3.06, -0.1, 3.02], ["Ga", 3.07, -0.08, 3.07], ["Ga", -0.05, -3.12, 3.03], ["Ga", 3.02, -3.12, -0.04], ["Ga", 0.01, -3.13, -3.07], ["Ga", -3.07, -3.13, 0.01], ["Ga", -3.1, -0.08, -3.1]]}}}, "notes": {"on all the methods": ["Charges from +2 to −2 were calculated, in a supercell of 54 atoms whose images lie 12.9 Å apart. There, at one mean-value k-point, away from Γ, VASP relaxed 36 defect structures with PBEsol, and then, with r²SCAN+rVV10, the best at each charge that the defect held. A relaxation stops, often at its first step in the second functional, once it is predicted to gain under 4 meV more in the first or 8 meV in the second (16 after its first step), and that gain is counted. One that runs out of steps may have up to 50 meV left. The size correction (after Kumagai and Oba) uses a static permittivity of 16.3. Across a direct gap of only 0.53 eV that permittivity may be too large, and so the correction too small. Of the structures in PBEsol, 8 began from random distortions, at charges of 0 and −1. Where PBEsol left other forms near the best there, the lowest few were relaxed in r²SCAN+rVV10 too. That stage found no clearly lower state that is counted.", "Only the nearest neighbours are listed, so longer bonds may be left out.", "Every value leaves out spin–orbit coupling, which in r²SCAN+rVV10 narrows the host's gap by 0.22 eV (42%).", "The host was relaxed with its symmetry kept. On a coarser k-mesh that both codes took, VASP's gap with the supercell's PAW files differs from our DFT code's in HSE06 by +0.007 eV (+0.8%), and in DD-RSH-CAM by +0.060 eV (+5.9%). The conduction-band bottom is set by our DFT code's gap, so depths below it from VASP's cells would change by as much against VASP's own.", "DD-RSH-CAM's share of exact exchange comes from the electronic permittivity in r²SCAN, and wasn't made self-consistent. Fitted to the screening in the random-phase approximation on r²SCAN's bands, its inverse range is 1.16 Å⁻¹.", "The search can still miss a lower structure. In 91 settled defects of a random sample, twelve further random starting structures at each charge that they held lowered the least energy at some Fermi level by over 0.1 eV in 11, in r²SCAN's first supercell. The median of those falls was 0.4 eV (17% of the gap), and the largest 1.9 eV. Counting unstable charges too, 27 of 424 states fell by over 0.1 eV. This record's values include no such further random structures.", "To scale any error here, 0.1 eV is 11% of this crystal's gap in HSE06. The tests and other runs of ours that the methods' notes cite mostly used earlier builds of the programs."], "on r²SCAN+rVV10": ["Aligned by the mean electrostatic potential, HSE06's valence-band top lies 0.20 eV below r²SCAN+rVV10's, and its conduction-band bottom 0.18 eV above r²SCAN+rVV10's, whose gap is 0.50 eV with the supercell's settings. Unless it is said below, a deep level stays put while those edges move, so its depth changes by that edge's shift.", "With r²SCAN+rVV10, VASP also relaxed the states that are stable or nearly so in a larger supercell, of 128 atoms whose images lie 17.3 Å apart, and corrected them likewise. That changed their energies by +0.03 eV at 0 and +0.13 eV at −1. In that cell they and the perfect crystal were last relaxed with four k-points in place of one, which by itself changed their energies by up to 0.10 eV. The results include those changes, while the structures are the first cell's. Any other charge takes the change of the nearest one that was repeated. Counting from the valence-band top, the first cell alone gave (0/−1) at 0.68 eV.", "At a charge of 0, with two unpaired electrons and 86% of the atoms' spin on one V, it has 4 Sb at 2.67 Å, where Ga had 4 Sb at 2.64 Å. At a charge of −1, with three unpaired electrons and 87% of the atoms' spin on one V, it has 4 Sb at 2.65 Å, where Ga had 4 Sb at 2.64 Å.", "Where V has a partly filled d or f shell, its levels are less sure, since r²SCAN misplaces such a shell. At a charge of +2 a state with two unpaired electrons lay lowest in PBEsol, but had some of its charge in a band. So the one that was kept, with no unpaired electrons, may be an excited state, and that charge more stable than it seems.", "No formation energy is given at a charge of +2, where the spin that lay lowest in PBEsol had some of its charge in a band, so that the one that was kept may be an excited state.", "At a charge of −2, where it isn't stable, the last carriers may be the band's own, which only so small a cell holds near the defect. The level (0/−1) lies inside r²SCAN's own conduction band, and would leave the gap if it moved with that edge to HSE06's. The level (0/−1) lies so near the conduction-band bottom that the charge −1 may not be stable.", "The chemical potentials rest on energies at 0 K in r²SCAN+rVV10, by our DFT code, of the elements, the host and any competing phases, each relaxed within its symmetry and searched for lower magnetic states in small cells. Those phases were picked from lists of known and predicted crystals by earlier calculations and learned potentials' estimates, so one may have been missed. Unmeasured cells that seem to be only the host with a little of the guest weren't counted.", "The formation energy depends only on the difference between the two chemical potentials, and other pairs may give the same."], "on HSE06": ["Our DFT code then relaxed the perfect cell and five of the defect's structures in HSE06, on the same lattice but without dispersion forces. The perfect cell's atoms hardly moved. The valence-band top is the perfect cell's highest level, moved by HSE06's step from its k-point to the true top, and the gap of 0.9 eV is HSE06's by our DFT code.", "At each structure's end our DFT code searched for a lower electronic state, with the net spin free. The atoms were held in that search, so it can miss a state that is lower only once they have moved. At a charge of +2 it found a state 0.96 eV lower, with a net moment of 2.0 μB, which isn't counted, since a carrier is in a band or a wide orbital there, which gains too much by exchange with itself in so small a cell.", "With r²SCAN+rVV10, VASP also relaxed the states that are stable or nearly so in a larger supercell, of 128 atoms whose images lie 17.3 Å apart, and corrected them likewise. That changed their energies by +0.03 eV at 0 and +0.13 eV at −1. In that cell they and the perfect crystal were last relaxed with four k-points in place of one, which by itself changed their energies by up to 0.10 eV. HSE06 wasn't run in that cell, and its energies at those charges are given the same changes. Any other charge takes the change of the nearest one that was repeated.", "As the Fermi level rises through the gap, the defect's charge goes from 0 to −1. (0/−1) lies 0.61 eV above the valence-band top and 0.27 eV below the conduction-band bottom. No positive state was found to be stable in the gap.", "Counting from the valence-band top, the study from r²SCAN+rVV10's energies, in the same gap, has (0/−1) at 0.78 eV.", "At a charge of 0, with two unpaired electrons and 89% of the atoms' spin on one V, it has 4 Sb at 2.67 Å, where Ga had 4 Sb at 2.64 Å. At a charge of −1, with three unpaired electrons and 89% of the atoms' spin on one V, it has 4 Sb at 2.67 Å, where Ga had 4 Sb at 2.64 Å.", "The defect's own relaxation in HSE06 gained 0.01 eV at +2, 0.00 eV at 0, 0.01 eV at −1 and 0.01 eV at −2.", "At a charge of −1 the defect can capture a hole from the valence-band top, which frees 0.61 eV. The atoms then move, by 4.2 amu^½ Å in mass-weighted distance, and give 0.16 eV to phonons, so the emission peaks at 0.45 eV. By the forces that set off that motion, the phonons' mean energy is 16 meV, and so the Huang–Rhys factor is 10. That makes the band 0.12 eV wide at half its height in the cold, and 0.22 eV at 300 K. The two states' parabolas cross 0.31 eV up, which is the classical barrier to capture without light. Any error in HSE06's gap passes into these energies. Stiff modes rule the phonons' mean energy, so the Huang–Rhys factor is a lower bound. This isn't the light of a transition within V's own d or f shells, which wasn't calculated. This hybrid's light, as it's calculated here, wasn't checked against measurement.", "Where V has a partly filled d or f shell, its levels are less sure, since its starting structures and spins come from semilocal functionals, and a hybrid too can misplace such a shell."], "on DD-RSH-CAM": ["Our DFT code then relaxed the perfect cell and five of the defect's structures in DD-RSH-CAM, on the same lattice but without dispersion forces. The perfect cell's atoms hardly moved. The valence-band top is the perfect cell's highest level, moved by DD-RSH-CAM's step from its k-point to the true top, and the gap of 1.0 eV is DD-RSH-CAM's by our DFT code. DD-RSH-CAM's share of exact exchange falls from 100% at short range to 7% at long range, which is the inverse of the crystal's electronic permittivity, and is half way between at 0.4 Å.", "At each structure's end our DFT code searched for a lower electronic state, with the net spin free. The atoms were held in that search, so it can miss a state that is lower only once they have moved. For the states that count it found none more than 0.03 eV lower.", "With r²SCAN+rVV10, VASP also relaxed the states that are stable or nearly so in a larger supercell, of 128 atoms whose images lie 17.3 Å apart, and corrected them likewise. That changed their energies by +0.03 eV at 0 and +0.13 eV at −1. In that cell they and the perfect crystal were last relaxed with four k-points in place of one, which by itself changed their energies by up to 0.10 eV. DD-RSH-CAM wasn't run in that cell, and its energies at those charges are given the same changes. Any other charge takes the change of the nearest one that was repeated.", "As the Fermi level rises through the gap, the defect's charge goes from 0 to −1. (0/−1) lies 0.47 eV above the valence-band top and 0.55 eV below the conduction-band bottom. No positive state was found to be stable in the gap.", "Counting from the valence-band top, the study from r²SCAN+rVV10's energies, in HSE06's gap of 0.9 eV, has (0/−1) at 0.78 eV. That puts (0/−1) 0.10 eV below HSE06's conduction-band bottom.", "At a charge of 0, with two unpaired electrons and 85% of the atoms' spin on one V, it has 4 Sb at 2.68 Å, where Ga had 4 Sb at 2.64 Å. At a charge of −1, with three unpaired electrons and 91% of the atoms' spin on one V, it has 4 Sb at 2.69 Å, where Ga had 4 Sb at 2.64 Å.", "In DD-RSH-CAM some of the charge is in a band at a charge of +2, so that state is left out.", "The defect's own relaxation in DD-RSH-CAM gained 0.01 eV at 0, 0.03 eV at −1 and 0.02 eV at −2.", "At a charge of 0 the defect can capture an electron from the conduction-band bottom, which frees 0.55 eV. The atoms then move, by 4.1 amu^½ Å in mass-weighted distance, and give 0.17 eV to phonons. By the forces that set off that motion, the phonons' mean energy is 14 meV. Any error in DD-RSH-CAM's gap passes into these energies. This isn't the light of a transition within V's own d or f shells, which wasn't calculated. This hybrid's light, as it's calculated here, wasn't checked against measurement. In r²SCAN+rVV10 a larger supercell with four k-points makes the relaxation energy 47% lower. If the defect's level is nearly degenerate, those four can hide a real Jahn–Teller distortion, and that cell's value may itself be too low. Neither cell's value is known to be right. This capture's own is the first cell's, so it and the distance, Huang–Rhys factor, barrier and emission that go with it can't be trusted. The zero-phonon line doesn't depend on it.", "Where V has a partly filled d or f shell, its levels are less sure, since its starting structures and spins come from semilocal functionals, and a hybrid too can misplace such a shell."]}, "run_times": ["HSE06 single point, with a search for lower states, in our DFT code, 2 runs (54 atoms): 275 to 742 s each on 8 vCPUs (AMD EPYC, Intel Xeon).", "HSE06 relaxation, with a search for lower states, in our DFT code, 7 runs (54 atoms): 132 to 1,886 s each on 8 vCPUs (AMD EPYC, Intel Xeon).", "HSE06 band edges of the host in our DFT code (2 atoms): 5 s on 16 vCPUs (AMD EPYC).", "DD-RSH-CAM single point, with a search for lower states, in our DFT code, 2 runs (54 atoms): 374 to 1,462 s each on 8 vCPUs (AMD EPYC, Intel Xeon).", "DD-RSH-CAM relaxation, with a search for lower states, in our DFT code, 7 runs (54 atoms): 316 to 6,073 s each on 8 vCPUs (AMD EPYC, Intel Xeon).", "DD-RSH-CAM band edges of the host in our DFT code (2 atoms): 7 s on 16 vCPUs (AMD EPYC).", "HSE06 single point of a reference in our DFT code, 2 runs (1 to 4 atoms): 14 to 24 s each on 8 vCPUs (AMD EPYC).", "r²SCAN+rVV10 single point, with a search for lower states, in our DFT code, 3 runs (54 atoms): 69 to 259 s each on 8 vCPUs (AMD EPYC, Intel Xeon).", "r²SCAN+rVV10 single point of a reference in our DFT code, 2 runs (1 to 4 atoms): 3 s each on 8 vCPUs (AMD EPYC)."]}